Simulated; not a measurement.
{"formula": "CaCrF6", "space_group": "Fm-3m", "property": "Bader charges", "method": {"name": "r²SCAN+U (U = 1 eV on Cr), with Bader's analysis of the density", "program": "our DFT code", "known_error": "In our tests on over 100 crystals, our DFT code's and VASP's mean charges of an element differed by 0.01 e in the median, and by about 0.3 e at most, in perchlorates, where our DFT code's match a calculation with all the electrons."}, "notes": ["A Bader charge is not an oxidation state: in a salt it's usually smaller, and in an alloy it also counts how the atoms share the space.", "Our own script averages the atoms' charges, and gives any maximum of the density on a bond between two like atoms of a non-metal or metalloid to those atoms.", "The remaining notes are on the crystal's structure and ground state.", "In our tests on five chlorides and bromides, the gap in r²SCAN with a U was up to 1.5 eV too narrow. We have tested no fluoride, whose gap may be several eV too narrow.", "r²SCAN+U can choose the wrong magnetic order, or give one to a crystal that really has none."], "caution": "The crystal's structure or ground state is in some doubt; see the notes after the results.", "values": {"mean_charges_e": {"Ca": 1.73, "Cr": 2.38, "F": -0.68}, "mean_basin_volumes_Å3": {"Ca": 12.0, "Cr": 6.3, "F": 16.4}}, "structure": {"cell": {"a": 8.139}, "sites": [["Ca", "4a", 0, 0, 0], ["Cr", "4b", 0.5, 0.5, 0.5], ["F", "24e", 0.276, 0, 0]], "relaxed_in": "r²SCAN+U (U = 1 eV on Cr)", "starting_structure": "a calculated one from the Alexandria database"}, "ground_state": {"method": "r²SCAN+U", "program": "our DFT code", "energy_above_hull_meV_per_atom": 9, "magnetic_order": "ferromagnetic", "kind_of_order_is_decided_in_this_method": false}, "notes_on_the_results": {"notes": ["The basins leave out 13% of the cell, where the density is under 0.001 electrons per bohr³.", "The remaining notes are on the crystal's structure and ground state.", "The crystal lies 9 meV per atom above another structure of this formula, a measured one (COD 1525280) in space group R-3.", "The magnetic order is undecided, since the lowest states are too close to rank with confidence.", "The gap depends on the order: in r²SCAN+U and on the same k-points, another state, with opposed spins and no net moment, has a gap that is 0.12 eV wider."]}, "run_times": {"this_property": ["Our DFT code, r²SCAN+U single point with Bader charges (8 atoms, 432 k-points, spin-polarised): 20 s on 4 vCPUs (AMD EPYC)."]}}